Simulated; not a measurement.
{"material": "amorphous SiO₂/largely crystalline HfO₂ with an oxide layer of 50% Lu and 50% Sr", "family": "dipole layers between amorphous silica and largely crystalline hafnia", "design": {"dopant": "Sr", "codopant": "Lu", "share": 50}, "added_cations_1e14_per_cm2": {"Lu": 3.63, "Sr": 3.63}, "method": "Learned potentials made this structure. NEP89 quenched the two films, and PET-MAD relaxed them, and then, with every mass set to 25 u, melted the middle of the stack at 5000 K, held it at 3200 K for 4.5 ps, cooled it to 1400 K in 9 ps and then to 100 K, and relaxed it. r²SCAN at 500 eV (PAW, Γ point, dipole correction) then relaxed it for up to 12 steps, towards 0.12 eV/Å. Atoms tagged 0 stayed where the potentials put them, and those tagged 2 moved as one body. The undoped stacks' and crystalline oxides' values were calculated beforehand in the DFT code, with the same PAW files. A threshold shift is the vacuum step of a blank, which is the same stack with a layer of HfO₂, less this stack's.", "check_against_measurements": "This method missed its check: for six elements, differences between mean shifts were 0.32 V off, where 0.25 was allowed and predicting no change gives 0.44. That supports a large change's direction, and not its size. The other quantities are unchecked. No measured shift was compared for Lu. Measured with Sr alone, in other stacks: the most negative of five caps of unknown dose (Kirsch et al., Applied Physics Letters, 2008), whose shifts were 0.25 to 0.6 V in size (Sivasubramani et al., VLSI Symposium 2007).", "limits": "There is no silicon channel, gate metal or fixed charge, and the layer was put at the interface by hand. The potentials have no explicit long-range electrostatics. PET-MAD's energies favour large dipoles more than r²SCAN's do, so it probably exaggerates differences between layers. The slab's free faces can set its gap. The melt's height is fixed by an assumed volume for each oxide, which the added thickness mostly repeats.", "note": "This is one small glass. Its step scatters from glass to glass by 0.6 to 1.2 V, depending on the layer, so only the mean of many is a prediction. A state's shares are as the DFT code divides it among the atoms, and another division would give other shares.", "zero_of_the_shifts": "The blank only adds HfO₂ to HfO₂, which should shift nothing, yet its vacuum step lies 0.26 ± 0.05 V from that of the stack with no layer, for an unknown cause. So the zero of these shifts is unsure by about that much, and those from the blank were mostly more negative than the measured ones.", "threshold_shift_of_all_cells_V": {"mean": -0.801, "standard_error": 0.08, "cells": 128, "mean_from_the_stack_with_no_layer": -0.537}, "r2SCAN": {"vacuum_step_hafnia_less_silica_eV": -0.797, "slab_gap_eV": 4.021, "highest_filled_state_shares": {"Si": 0.02, "O": 0.93, "Hf": 0.02, "Sr": 0.01, "Lu": 0.02}, "lowest_empty_state_shares": {"Si": 0.07, "O": 0.57, "Hf": 0.07, "Sr": 0.23, "Lu": 0.05}, "threshold_shift_V": -0.986, "largest_force_left_eV_per_angstrom": 0.094, "dopants": {"Lu": {"effective_coordination_number": 5.39, "oxygen_bond_angstrom": 2.205, "share_of_its_oxygens_on_Si": 0.44, "share_of_its_oxygens_on_Hf": 0.56}, "Sr": {"effective_coordination_number": 5.33, "oxygen_bond_angstrom": 2.512, "share_of_its_oxygens_on_Si": 0.6, "share_of_its_oxygens_on_Hf": 0.4}}, "Si_O_Si_bridges": 42, "oxygens_on_one_Si": 12, "O_O_bonds": 0}, "structure_from_the_learned_potentials": {"cell_angstrom": [10.5, 10.5, 29.0], "elements": "Si Si Si O O Si O Si O O O O O Si O Si O Si O O O Si O O Si O O O O O Si Si Si O Si Si O Si O O O O Si O Si O O O O O Si Si O O O Si Si O O O Si O O Si O O O O O O O O O O Hf O Hf Hf Hf O O Hf O O O O O O Hf Hf O Hf Hf O O Hf Hf O O Hf Hf Hf O O O Hf O Hf O Hf Hf O O O O O Hf O O Hf O O O O O O O O O O Hf O O O O O Hf O O Hf O O O Hf Sr O Lu Sr O Sr O O Lu O O Lu Lu O Sr O O O", "tags": "011111111000010101011101111100100011001111100111110000000001000010010111211122221121122112212122121221212111221211121122111121211211222121222221111111111111111111", "positions_angstrom": [[6.223, 4.49, 6.518], [5.999, 4.286, 9.612], [8.379, 2.688, 10.576], [4.013, 2.119, 12.525], [9.957, 7.781, 13.39], [1.536, 5.095, 10.829], [1.016, 4.97, 9.317], [0.613, 7.006, 12.586], [0.377, 5.505, 11.911], [4.187, 0.811, 5.867], [7.568, 8.087, 5.969], [6.368, 3.982, 8.046], [7.666, 4.291, 5.77], [3.338, 6.244, 12.66], [9.73, 7.758, 7.45], [5.015, 0.894, 11.935], [4.166, 2.169, 8.061], [0.967, 2.013, 15.424], [9.373, 4.705, 7.704], [6.389, 1.505, 12.503], [9.955, 1.282, 15.462], [7.855, 1.351, 13.22], [4.89, 8.663, 6.322], [6.762, 8.325, 13.259], [5.413, 8.456, 12.434], [5.718, 5.831, 9.764], [7.857, 7.216, 10.59], [7.017, 10.091, 10.82], [3.679, 10.112, 8.161], [10.27, 10.38, 7.178], [7.418, 0.066, 9.342], [9.988, 9.17, 8.192], [6.169, 7.696, 6.778], [6.127, 0.39, 8.343], [6.429, 7.279, 9.909], [3.776, 3.531, 11.721], [9.416, 6.224, 5.42], [9.2, 7.764, 5.915], [9.809, 3.312, 10.094], [2.198, 3.624, 11.269], [8.596, 10.445, 13.38], [0.992, 7.847, 11.257], [1.04, 9.324, 10.505], [8.571, 9.499, 8.869], [10.389, 3.931, 8.717], [5.337, 8.056, 10.878], [8.119, 1.54, 9.503], [7.234, 3.803, 10.554], [2.846, 6.054, 11.109], [4.339, 7.401, 13.149], [9.216, 4.729, 6.074], [3.746, 9.859, 6.541], [6.428, 7.874, 8.401], [5.076, 3.48, 5.912], [2.205, 9.547, 6.0], [0.645, 10.102, 5.844], [0.906, 2.618, 6.175], [0.977, 9.071, 8.812], [0.717, 1.18, 5.372], [4.706, 3.636, 10.412], [3.995, 2.358, 6.441], [5.842, 6.102, 6.48], [2.51, 2.918, 6.049], [4.596, 0.791, 8.824], [4.612, 0.928, 10.4], [0.59, 2.769, 7.795], [10.373, 3.712, 5.498], [10.119, 9.989, 10.966], [10.183, 8.895, 5.149], [2.172, 10.248, 11.121], [4.713, 9.974, 12.68], [4.043, 4.732, 12.872], [9.786, 4.618, 22.028], [7.945, 8.33, 19.88], [7.924, 4.6, 18.467], [1.037, 6.294, 20.217], [1.037, 0.482, 22.321], [6.286, 8.391, 23.418], [2.782, 3.144, 23.421], [6.286, 9.865, 22.029], [1.868, 1.005, 16.284], [9.78, 1.972, 19.696], [6.285, 1.892, 21.836], [0.934, 3.213, 19.643], [6.588, 6.127, 18.039], [4.534, 1.848, 23.794], [1.036, 1.853, 23.794], [4.639, 1.129, 20.141], [6.448, 1.959, 19.669], [9.786, 3.146, 23.421], [2.787, 9.868, 22.035], [9.674, 7.09, 19.704], [6.283, 3.143, 23.42], [9.783, 5.67, 18.217], [1.036, 7.101, 23.794], [9.789, 8.395, 23.423], [4.228, 9.422, 18.242], [2.786, 1.895, 21.835], [0.966, 3.503, 16.116], [4.535, 0.481, 22.32], [4.533, 5.729, 22.314], [8.203, 9.742, 18.415], [6.289, 7.141, 21.832], [4.496, 5.818, 20.124], [8.031, 1.848, 23.792], [8.403, 2.067, 16.581], [3.136, 3.462, 18.396], [2.733, 1.94, 19.68], [8.037, 7.098, 23.787], [1.035, 5.734, 22.318], [6.167, 7.373, 19.652], [1.032, 4.295, 23.847], [8.096, 3.178, 19.967], [7.053, 1.167, 17.806], [7.546, 2.042, 14.646], [4.534, 4.289, 23.842], [0.929, 4.303, 17.954], [2.299, 8.484, 18.349], [9.792, 1.897, 21.837], [2.786, 8.393, 23.421], [9.64, 0.735, 18.044], [6.224, 9.04, 18.235], [8.056, 0.604, 20.163], [4.399, 8.53, 20.092], [8.034, 4.29, 23.843], [7.984, 5.879, 20.188], [9.788, 9.867, 22.034], [10.034, 8.697, 18.596], [4.336, 7.164, 18.012], [6.285, 4.615, 22.029], [2.88, 7.073, 19.706], [8.278, 9.182, 16.412], [4.537, 7.096, 23.787], [2.784, 7.144, 21.834], [9.796, 7.147, 21.835], [1.01, 0.723, 20.118], [8.034, 5.73, 22.316], [2.282, 5.826, 17.9], [2.782, 4.617, 22.032], [8.035, 0.479, 22.321], [4.538, 9.538, 23.845], [8.034, 9.539, 23.846], [1.038, 9.543, 23.851], [4.502, 5.012, 18.009], [6.251, 7.725, 16.022], [1.477, 1.87, 13.908], [2.664, 7.378, 16.433], [0.748, 1.583, 11.713], [4.519, 5.328, 16.056], [2.833, 10.286, 14.438], [8.738, 2.242, 12.114], [1.119, 8.847, 15.811], [1.046, 10.132, 17.784], [4.081, 9.01, 16.198], [1.984, 6.67, 13.527], [9.709, 9.426, 14.976], [8.479, 8.823, 11.784], [9.521, 3.189, 17.919], [5.706, 3.701, 14.799], [7.498, 3.867, 16.535], [5.899, 3.651, 18.723], [3.003, 0.474, 18.384]]}, "structure_after_r2SCAN": {"cell_angstrom": [10.5, 10.5, 29.0], "elements": "Si Si Si O O Si O Si O O O O O Si O Si O Si O O O Si O O Si O O O O O Si Si Si O Si Si O Si O O O O Si O Si O O O O O Si Si O O O Si Si O O O Si O O Si O O O O O O O O O O Hf O Hf Hf Hf O O Hf O O O O O O Hf Hf O Hf Hf O O Hf Hf O O Hf Hf Hf O O O Hf O Hf O Hf Hf O O O O O Hf O O Hf O O O O O O O O O O Hf O O O O O Hf O O Hf O O O Hf Sr O Lu Sr O Sr O O Lu O O Lu Lu O Sr O O O", "tags": "011111111000010101011101111100100011001111100111110000000001000010010111211122221121122112212122121221212111221211121122111121211211222121222221111111111111111111", "positions_angstrom": [[6.223, 4.49, 6.518], [5.993, 4.288, 9.603], [8.366, 2.72, 10.585], [4.093, 2.09, 12.528], [9.917, 7.702, 13.308], [1.564, 5.052, 10.796], [1.024, 4.963, 9.29], [0.598, 6.93, 12.542], [0.399, 5.419, 11.887], [4.187, 0.811, 5.867], [7.568, 8.087, 5.969], [6.368, 3.982, 8.046], [7.666, 4.291, 5.77], [3.33, 6.218, 12.62], [9.73, 7.758, 7.45], [5.057, 0.873, 11.871], [4.166, 2.169, 8.061], [0.935, 2.194, 15.113], [9.373, 4.705, 7.704], [6.479, 1.526, 12.192], [9.916, 1.476, 15.019], [7.841, 1.328, 13.086], [4.89, 8.663, 6.322], [6.76, 8.212, 13.148], [5.392, 8.429, 12.374], [5.599, 5.812, 9.714], [7.772, 7.102, 10.562], [6.959, 9.966, 10.764], [3.679, 10.112, 8.161], [10.27, 10.38, 7.178], [7.4, 0.044, 9.346], [9.988, 9.17, 8.192], [6.169, 7.696, 6.778], [6.127, 0.39, 8.343], [6.349, 7.236, 9.882], [3.791, 3.477, 11.702], [9.416, 6.224, 5.42], [9.2, 7.764, 5.915], [9.811, 3.286, 10.068], [2.24, 3.575, 11.178], [8.543, 10.403, 13.191], [0.954, 7.759, 11.199], [1.047, 9.257, 10.507], [8.571, 9.499, 8.869], [10.389, 3.931, 8.717], [5.255, 8.028, 10.824], [8.074, 1.522, 9.578], [7.282, 3.892, 10.515], [2.844, 6.04, 11.07], [4.303, 7.399, 13.103], [9.216, 4.729, 6.074], [3.746, 9.859, 6.541], [6.428, 7.874, 8.401], [5.076, 3.48, 5.912], [2.205, 9.547, 6.0], [0.645, 10.102, 5.844], [0.906, 2.618, 6.175], [0.977, 9.071, 8.812], [0.717, 1.18, 5.372], [4.765, 3.561, 10.422], [3.995, 2.358, 6.441], [5.842, 6.102, 6.48], [2.51, 2.918, 6.049], [4.596, 0.791, 8.824], [4.508, 0.879, 10.387], [0.59, 2.769, 7.795], [10.373, 3.712, 5.498], [10.123, 9.925, 10.94], [10.183, 8.895, 5.149], [2.169, 10.151, 11.188], [4.801, 9.974, 12.659], [4.027, 4.71, 12.813], [9.85, 4.644, 21.658], [8.017, 8.359, 19.555], [7.998, 4.653, 18.129], [1.104, 6.293, 19.838], [1.102, 0.509, 21.951], [6.35, 8.417, 23.048], [2.846, 3.171, 23.05], [6.35, 9.891, 21.658], [1.73, 1.172, 16.055], [9.838, 2.028, 19.338], [6.35, 1.919, 21.465], [1.0, 3.249, 19.308], [6.657, 6.176, 17.702], [4.598, 1.874, 23.423], [1.1, 1.879, 23.423], [4.702, 1.132, 19.774], [6.496, 2.018, 19.316], [9.85, 3.173, 23.05], [2.852, 9.894, 21.664], [9.743, 7.133, 19.352], [6.347, 3.17, 23.05], [9.839, 5.743, 17.85], [1.1, 7.127, 23.424], [9.853, 8.422, 23.052], [4.308, 9.51, 17.957], [2.85, 1.921, 21.464], [0.967, 3.69, 15.776], [4.6, 0.507, 21.95], [4.598, 5.756, 21.943], [8.255, 9.781, 18.119], [6.353, 7.168, 21.461], [4.562, 5.853, 19.759], [8.096, 1.874, 23.421], [8.43, 2.102, 16.29], [3.18, 3.55, 18.066], [2.798, 1.999, 19.311], [8.101, 7.124, 23.417], [1.099, 5.761, 21.947], [6.224, 7.423, 19.311], [1.096, 4.321, 23.476], [8.148, 3.219, 19.621], [7.078, 1.204, 17.503], [7.354, 1.912, 14.5], [4.599, 4.316, 23.471], [0.991, 4.401, 17.652], [2.386, 8.567, 18.048], [9.856, 1.924, 21.466], [2.851, 8.42, 23.05], [9.669, 0.789, 17.658], [6.296, 9.092, 17.931], [8.125, 0.648, 19.812], [4.47, 8.57, 19.775], [8.098, 4.317, 23.472], [8.067, 5.913, 19.831], [9.852, 9.894, 21.663], [10.111, 8.764, 18.294], [4.427, 7.245, 17.687], [6.349, 4.641, 21.658], [2.947, 7.122, 19.349], [8.341, 9.209, 16.135], [4.602, 7.122, 23.416], [2.849, 7.171, 21.463], [9.861, 7.173, 21.464], [1.075, 0.75, 19.718], [8.099, 5.756, 21.945], [2.367, 5.912, 17.539], [2.847, 4.644, 21.661], [8.1, 0.506, 21.95], [4.602, 9.564, 23.475], [8.099, 9.566, 23.476], [1.102, 9.57, 23.48], [4.57, 5.083, 17.663], [6.309, 7.78, 15.734], [1.554, 2.033, 13.644], [2.743, 7.48, 16.078], [0.725, 1.564, 11.545], [4.614, 5.427, 15.72], [2.876, 10.491, 14.271], [8.784, 2.315, 12.121], [1.208, 8.971, 15.515], [1.11, 10.213, 17.54], [4.148, 9.12, 15.91], [1.972, 6.635, 13.493], [9.778, 9.482, 14.748], [8.469, 8.72, 11.698], [9.595, 3.246, 17.61], [5.886, 3.885, 14.501], [7.614, 3.937, 16.19], [5.953, 3.698, 18.356], [3.091, 0.578, 17.983]]}, "run_times": ["melt and quench of 2 cells with the learned potential PET-MAD, 64 runs (162 atoms): 1,963 to 6,374 s each on 4 vCPUs (AMD EPYC, Intel Xeon).", "r²SCAN relaxation, 128 runs (162 atoms): 132 to 959 s each on 16 vCPUs (AMD EPYC, Intel Xeon).", "HSE06 single point, 4 runs (162 atoms): 443 to 1,154 s each on 16 vCPUs (AMD EPYC, Intel Xeon)."]}